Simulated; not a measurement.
{"formula": "PtIn", "space_group": "P6_3/mmc", "property": "relaxed structure and formation energy", "method": {"name": "r²SCAN", "program": "our DFT code", "known_error": "On alloys and other crystals with few anions or none in our tests, it missed measured formation enthalpies by 0.05 eV per atom and volumes by 1.5% on average. Its competing phases and elements may have used any of our builds. Put on one zero, their energies agreed within 0.13 meV per atom in nine of ten, but about one magnetic run in fifty ended in another state."}, "notes": ["A learned potential took the relaxation's first steps, and DFT finished it. No distortion of lower symmetry was looked for, except any that an order of spins or orbitals brings, so the crystal may be unstable against one.", "The values with spin–orbit coupling rest on a further run, with no atom moved. All the others leave it out. In our tests on six compounds, our DFT code and VASP differed by 0.01 eV per atom on average in the coupling's effect on the formation energy.", "The hull is built from a list of measured and predicted phases of these elements, in the same method. Most of those were relaxed by a learned potential and then loosely by DFT, which in a few left the potential's cell as it was.", "In our tests the cohesive energies of 22 transition metals missed by 0.4 eV per atom on average, and a compound carries its elements' errors in proportion.", "The states at the Fermi level are averaged over about 0.1 eV.", "The formation energy is relative to fcc Pt and tetragonal In."], "structure": {"cell": {"a": 4.104, "c": 5.576}, "sites": [["Pt", "2a", 0, 0, 0], ["In", "2c", "1/3", "2/3", 0.25]], "relaxed_in": "r²SCAN", "before_relaxation": {"source": "a calculated one from the Open Quantum Materials Database", "space_group": "P6_3/mmc", "cell": {"a": 4.151, "c": 5.597}, "sites": [["Pt", "2a", 0, 0, 0], ["In", "2c", "1/3", "2/3", 0.25]]}}, "values": {"formation_energy_eV_per_atom": -0.626, "energy_above_hull_meV_per_atom": 0, "cohesive_energy_eV_per_atom": 4.67, "band_gap_eV": 0.0, "states_at_fermi_level_per_eV_per_atom": 0.3, "unenhanced_sommerfeld_coefficient_mJ_per_K2_per_mol_of_atoms": 0.71, "density_g_per_cm3": 12.66, "volume_Å3_per_atom": 20.33, "magnetic_order": "none", "formation_energy_with_spin_orbit_eV_per_atom": -0.59, "band_gap_with_spin_orbit_eV": 0.0, "states_at_fermi_level_with_spin_orbit_per_eV_per_atom": 0.31, "dimensions_of_bonding": 3, "is_polar": false, "nearest_neighbours_Å": {"Pt–In": 2.75}, "neighbours": {"Pt": "6 In at 2.75 Å and 2 Pt at 2.79 Å", "In": "6 Pt at 2.75 Å"}, "shortest_distances_of_other_pairs_Å": {"In–In": 3.66}, "lowest_mixture_of_other_formulas": [{"formula": "Pt3In2", "space_group": "P6_3/mmc", "share_of_atoms": 0.625, "formation_energy_eV_per_atom": -0.583, "structure_is_from": "the Materials Project"}, {"formula": "PtIn2", "space_group": "Fm-3m", "share_of_atoms": 0.375, "formation_energy_eV_per_atom": -0.608, "structure_is_from": "the Materials Project"}], "energy_above_that_mixture_meV_per_atom": -34}, "notes_on_the_results": {"notes": ["Another structure of this formula, one built by analogy with a form of NiIn, in space group P6/mmm, lies 20 meV per atom above the crystal.", "The relaxed crystal is itself among the listed phases, one from OQMD.", "No lower state came from starting with parallel spins."]}, "run_times": {"relaxation_and_ground_state": ["The learned potential PET-MAD, first guess at the structure, which DFT may not use (4 atoms): 14 s on 4 vCPUs (AMD EPYC).", "Our DFT code, r²SCAN single point, 4 runs (4 atoms): from 6 s (144 k-points, spin-polarised) to 7 s (567 k-points, spin-polarised, light settings) on 4 vCPUs (AMD EPYC), summing to 26 s.", "Our DFT code, r²SCAN relaxation (4 atoms, 567 k-points, 4 steps): 8 s on 4 vCPUs (AMD EPYC).", "Our DFT code, r²SCAN relaxation (4 atoms, 3,072 k-points, 4 steps): 10 s on 16 vCPUs (AMD EPYC).", "Our DFT code, r²SCAN single point with band energies (4 atoms, 700 k-points, bands at 218 k-points): 9 s on 4 vCPUs (AMD EPYC).", "Our DFT code, r²SCAN single point with density of states (4 atoms, 2,156 k-points): 14 s on 4 vCPUs (AMD EPYC).", "Our DFT code, r²SCAN+SOC single point with density of states (4 atoms, 2,156 k-points): 12 s on 16 vCPUs (AMD EPYC).", "Together these used 11 vCPU-minutes."]}}